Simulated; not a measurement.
{"formula": "Hf2NiC", "space_group": "Cmcm", "property": "electric field gradients and quadrupole couplings", "method": {"name": "r²SCAN", "program": "our DFT code", "known_error": "In our tests on 74 crystals, 83 quadrupole couplings of various elements lay typically 10% from the measured ones, and within 25% four times in five, though small ones can be far off."}, "notes": ["The gradients are for atoms at rest. Vzz is the tensor's principal value of largest size. A coupling is the size of eQVzz/h, for the isotope's tabulated quadrupole moment Q (Stone, IAEA, INDC(NDS)-0833, 2021). A site's number counts its element's sites in the structure's order.", "Spin–orbit coupling is left out, which can move the gradients at and beside Hf. In our tests it moved some heavy elements' by next to nothing, and Bi's in Bi₂Se₃ by over half.", "The gradient at Ni is less sure than the known error says. In our repeats of gradients over 0.3 × 10²¹ V/m² that passed our other checks, our DFT code's and VASP's sizes differed by over a quarter at 17 of 48 sites of Ni and 12 of 44 of Ir, against 4% of all others."], "caution": "Some of these results are doubtful; see the notes after them.", "values": {"sites": {"Hf1": {"Vzz_1e21_V_per_m2": -15.6, "asymmetry": 0.18, "Vzz_axis": "along b (towards a neighbouring C)", "isotope": "177Hf", "quadrupole_coupling_size_MHz": 1275, "highest_NQR_line_MHz": 272}, "Hf2": {"Vzz_1e21_V_per_m2": -0.87, "asymmetry": 0.37, "Vzz_axis": "along b (towards a neighbouring C)", "isotope": "177Hf", "quadrupole_coupling_size_MHz": 70.5, "highest_NQR_line_MHz": 14.9}, "Ni": {"Vzz_1e21_V_per_m2": -9.7, "asymmetry": 0.77, "isotope": "61Ni", "quadrupole_coupling_size_MHz": 38.0, "highest_NQR_line_MHz": 20.8}, "C": {"Vzz_1e21_V_per_m2": -0.96, "asymmetry": 0.05}}}, "structure": {"cell": {"a": 3.344, "b": 20.292, "c": 3.391}, "sites": [["Hf", "4c", 0, 0.0828, 0.25], ["Hf", "4c", 0, 0.304, 0.25], ["Ni", "4c", 0, 0.4584, 0.25], ["C", "4c", 0, 0.1929, 0.25]], "relaxed_in": "r²SCAN", "starting_structure": "a calculated one from the Alexandria database"}, "ground_state": {"method": "r²SCAN", "program": "our DFT code", "energy_above_hull_meV_per_atom": 46, "magnetic_order": "none"}, "notes_on_the_results": {"notes": ["At Hf2, a coarser mesh of k-points changes the gradient by 5%.", "At Ni and C, a coarser mesh of k-points may change the gradient by up to a quarter, or by 0.04 × 10²¹ V/m² where it is small."]}, "run_times": {"this_property": ["Our DFT code, r²SCAN single point with electric field gradients, 2 runs (8 atoms): 24 s (1,600 k-points) and 35 s (3,500 k-points) on 16 vCPUs (AMD EPYC)."]}}